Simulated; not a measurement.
{"formula": "Fe5B2", "space_group": "Cmmm", "property": "shifts of the vibrations at Γ with pressure", "method": {"name": "harmonic modes at Γ, from force constants by displacements in r²SCAN, in cells with 2% less and more volume, with the shape and atoms relaxed, in the same magnetic order", "program": "The DFT code, with our own scripts for the modes and their slopes", "known_error": "In our only test on a metal, Sb, the slope was nearly twice the measured one, while in 14 insulators without moments, half of 62 measured slopes, all under 10 cm⁻¹ per GPa, were met within 0.4."}, "notes": ["A Grüneisen parameter is −d ln ν/d ln V, and a slope is that times the frequency over the bulk modulus, both at zero pressure and 0 K.", "In our tests, two codes' Grüneisen parameters differed by up to 0.15 for lines above 170 cm⁻¹, and mostly by up to 0.4 for those from 90 to 150, and none under 90 was compared. For a line near 90 cm⁻¹ that pressure softens fast, they were −5.9 and −4.4.", "In our tests on 20 non-magnetic metals in r²SCAN, 1.5 times the k-points along each axis changed the highest line's Grüneisen parameter by 3% or less in 18, and by 10 and 14% in the other two.", "The k-points can move a metal's low modes far: in our tests a denser mesh raised one by half in one metal, and made a large imaginary one real in another.", "The remaining notes are on the crystal's structure and ground state.", "r²SCAN puts the magnetic metals Cr, Fe and Co too low in energy beside many of their compounds, so one that has been made can seem unstable, most of all where that element is among its competing phases.", "r²SCAN can give a metal moments that are too large, or that the real one lacks, and can choose the wrong order."], "caution": "Some of these results are doubtful; see the notes after them.", "structure": {"cell": {"a": 2.9, "b": 16.402, "c": 2.862}, "sites": [["Fe", "2a", 0, 0, 0], ["Fe", "4i", 0, 0.1797, 0], ["Fe", "4j", 0, 0.4138, 0.5], ["B", "4j", 0, 0.2805, 0.5]], "relaxed_in": "r²SCAN", "starting_structure": "a calculated one from the Alexandria database"}, "values": {"highest_mode_slope_cm-1_per_GPa": 4.3, "highest_mode_gruneisen_parameter": 1.07, "least_gruneisen_parameter_of_modes_from_50_cm-1": 0.87, "modes": [{"frequency_cm-1": 143, "symmetry": "B3u", "allowed_in": "infrared", "gruneisen_parameter": 2.7, "slope_cm-1_per_GPa": 1.9, "kinetic_energy_and_motion": "Fe 93%"}, {"frequency_cm-1": 147, "symmetry": "B1u", "allowed_in": "infrared", "gruneisen_parameter": 2.6, "slope_cm-1_per_GPa": 1.9, "kinetic_energy_and_motion": "Fe 92%"}, {"frequency_cm-1": 169, "symmetry": "B3g", "allowed_in": "Raman", "gruneisen_parameter": 1.6, "slope_cm-1_per_GPa": 1.4, "kinetic_energy_and_motion": "Fe 100%"}, {"frequency_cm-1": 171, "symmetry": "B1g", "allowed_in": "Raman", "gruneisen_parameter": 1.28, "slope_cm-1_per_GPa": 1.1, "kinetic_energy_and_motion": "Fe 100%"}, {"frequency_cm-1": 222, "symmetry": "B2u", "allowed_in": "infrared", "gruneisen_parameter": 2.33, "slope_cm-1_per_GPa": 2.5, "kinetic_energy_and_motion": "Fe 98%"}, {"frequency_cm-1": 243, "symmetry": "Ag", "allowed_in": "Raman", "gruneisen_parameter": 1.54, "slope_cm-1_per_GPa": 1.8, "kinetic_energy_and_motion": "Fe 100%"}, {"frequency_cm-1": 248, "symmetry": "B3g", "allowed_in": "Raman", "gruneisen_parameter": 1.2, "slope_cm-1_per_GPa": 1.4, "kinetic_energy_and_motion": "Fe 99%"}, {"frequency_cm-1": 250, "symmetry": "B1g", "allowed_in": "Raman", "gruneisen_parameter": 1.78, "slope_cm-1_per_GPa": 2.2, "kinetic_energy_and_motion": "Fe 99%"}, {"frequency_cm-1": 275, "symmetry": "B1u", "allowed_in": "infrared", "gruneisen_parameter": 1.8, "slope_cm-1_per_GPa": 2.4, "kinetic_energy_and_motion": "Fe 99%"}, {"frequency_cm-1": 289, "symmetry": "B3u", "allowed_in": "infrared", "gruneisen_parameter": 1.69, "slope_cm-1_per_GPa": 2.4, "kinetic_energy_and_motion": "Fe 99%"}, {"frequency_cm-1": 295, "symmetry": "Ag", "allowed_in": "Raman", "gruneisen_parameter": 2.01, "slope_cm-1_per_GPa": 2.9, "kinetic_energy_and_motion": "Fe 99%"}, {"frequency_cm-1": 318, "symmetry": "B2u", "allowed_in": "infrared", "gruneisen_parameter": 1.65, "slope_cm-1_per_GPa": 2.5, "kinetic_energy_and_motion": "Fe 99%"}, {"frequency_cm-1": 486, "symmetry": "B3u", "allowed_in": "infrared", "gruneisen_parameter": 1.47, "slope_cm-1_per_GPa": 3.5, "kinetic_energy_and_motion": "B 85%"}, {"frequency_cm-1": 528, "symmetry": "B3g", "allowed_in": "Raman", "gruneisen_parameter": 0.87, "slope_cm-1_per_GPa": 2.2, "kinetic_energy_and_motion": "B 98%"}, {"frequency_cm-1": 536, "symmetry": "B1u", "allowed_in": "infrared", "gruneisen_parameter": 1.27, "slope_cm-1_per_GPa": 3.3, "kinetic_energy_and_motion": "B 84%, Fe 16%"}, {"frequency_cm-1": 548, "symmetry": "B2u", "allowed_in": "infrared", "gruneisen_parameter": 1.38, "slope_cm-1_per_GPa": 3.7, "kinetic_energy_and_motion": "B 90%"}, {"frequency_cm-1": 671, "symmetry": "Ag", "allowed_in": "Raman", "gruneisen_parameter": 1.31, "slope_cm-1_per_GPa": 4.3, "kinetic_energy_and_motion": "B 99%; stretches B–B"}, {"frequency_cm-1": 831, "symmetry": "B1g", "allowed_in": "Raman", "gruneisen_parameter": 1.07, "slope_cm-1_per_GPa": 4.3, "kinetic_energy_and_motion": "B 99%; stretches B–B"}], "bulk_modulus_GPa": 206, "percent_change_of_axes_for_1_percent_of_volume": {"a": 0.28, "b": 0.39, "c": 0.33}}, "ground_state": {"method": "r²SCAN", "program": "dft", "energy_above_hull_meV_per_atom": 21, "magnetic_order": "ferromagnetic"}, "notes_on_the_results": {"notes": ["If it's really a metal, free electrons largely hide the infrared lines.", "A separate calculation of its harmonic spectrum, by frozen waves, found no imaginary mode at its own wavevectors."]}, "run_times": {"this_property": ["r²SCAN relaxation in a fixed cell, 8 runs (7 atoms, 1,260 k-points, spin-polarised): from 17 s (3 steps) to 25 s (4 steps) on 16 vCPUs (AMD EPYC), summing to 2.7 min.", "r²SCAN finite-difference Γ-point phonons with their ground state, 3 runs (7 atoms, 1,260 k-points, spin-polarised): 5.5 to 7.7 min each on 16 vCPUs (AMD EPYC), summing to 19 min.", "Together these used 5.9 vCPU-hours."]}}